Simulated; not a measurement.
{"formula": "CeOs4P12", "space_group": "Im-3", "property": "the elastic constants, and the bulk, shear and Young's moduli", "method": {"name": "small strains, starting from the crystal as relaxed in BEEF-vdW", "program": "VASP 6.6.1", "run_in": "BEEF-vdW", "as_run": ["VASP strained the relaxed crystal, in BEEF-vdW."], "in_general": "The cell is strained slightly along each independent direction, its atoms are relaxed, and the elastic constants are read from the stresses, in the ground state's own method and magnetic order. The moduli are Hill's means for a dense polycrystal at 0 K. They say how a perfect crystal gives at first, and nothing of when it yields or breaks. Our DFT code, VASP or ABINIT gives the forces and stresses, and our own scripts fit the constants to them. Outside our DFT code they also relax the atoms, and they correct VASP's stress for its cutoff."}, "notes": ["VASP strained the relaxed crystal, in BEEF-vdW."], "values": {"bulk_modulus_in_GPa": 170, "shear_modulus_in_GPa": 119, "Young's_modulus_in_GPa": 290}, "structure": {"cell": {"a": 8.123}, "sites": [["Ce", "2a", 0, 0, 0], ["Os", "8c", 0.25, 0.25, 0.25], ["P", "24g", 0, 0.1426, 0.3558]], "relaxed_in": "BEEF-vdW", "starting_structure": "a calculated one from the Materials Project"}, "notes_on_the_results": {"notes": ["Elastic constants in GPa (atoms relaxed under strains of about 1%): C₁₁ = 332, C₁₂ = 88.5, C₄₄ = 118.", "A polycrystal, by Hill's mean: bulk modulus 170 GPa, shear modulus 119 GPa, Young's modulus 290 GPa, Poisson's ratio 0.21."]}, "run_times": {"this_calculation": ["The learned potential PET-OMat, finite-difference Hessian to precondition DFT's relaxation, 2 runs (17 atoms): 13 s each on 4 vCPUs (AMD EPYC).", "VASP, BEEF-vdW relaxation in a fixed cell for the elastic constants, 2 runs (17 atoms, 8×8×8 k-mesh, 3 steps): 29 to 53 min each on 32 vCPUs (AMD EPYC).", "Together these used 44 vCPU-hours."]}}